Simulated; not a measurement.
{"formula": "LiNbCl6", "space_group": "R-3", "property": "point defect", "of": {"defect": "Nb vacancy"}, "method": {"name": "r²SCAN+rVV10 supercell at one k-point, searched from several starting structures in PBEsol, corrected for its size, and set against HSE06's band edges", "program": "VASP 6.6.1, with our DFT code for the band edges and the permittivity, and pydefect 0.10.1 for the correction"}, "notes": ["Charges from +3 to −5 were calculated, in a supercell of 48 atoms whose images lie 10.9 Å apart. There, at one mean-value k-point, away from Γ, VASP relaxed 57 defect structures with PBEsol, and then, with r²SCAN+rVV10, the best at each charge that the defect held. A relaxation stops, often at its first step in the second functional, once it is predicted to gain under 4 meV more in the first or 8 meV in the second, and that gain is counted. One that runs out of steps may have up to 50 meV left. The size correction (after Kumagai and Oba) uses a static permittivity of 13.7 to 18.7 by axis.", "The remaining notes are on the crystal's structure and ground state.", "The gap of a halide in r²SCAN+rVV10 is typically 25 to 35% too narrow, by our tests."], "caution": "Some of these results are doubtful; see the notes after them.", "structure": {"cell": {"a": 6.137, "c": 16.871}, "sites": [["Li", "3a", 0, 0, 0], ["Nb", "3b", 0, 0, 0.5], ["Cl", "18f", 0, 0.3153, 0.5805]], "relaxed_in": "r²SCAN+rVV10", "starting_structure": "a calculated one from the Alexandria database"}, "values": {"stable_charges": null, "transition_levels": null, "formation_energy_with_fermi_level_at_valence_band_top_eV": null, "formation_energy_with_fermi_level_in_mid_gap_eV": null}, "ground_state": {"method": "r²SCAN+rVV10", "program": "our DFT code", "energy_above_hull_meV_per_atom": 21, "magnetic_order": "none"}, "notes_on_the_results": {"notes": ["The band edges are HSE06's, by our DFT code, 3.1 eV apart. Aligned by the mean electrostatic potential, HSE06's valence-band top lies 0.51 eV below r²SCAN+rVV10's, and its conduction-band bottom 0.28 eV above r²SCAN+rVV10's, whose gap is 2.33 eV with the supercell's settings. Unless it is said below, a deep level stays put while those edges move, so its depth changes by that edge's shift.", "The defect's levels aren't settled, since at a charge of +3 the whole cell rearranged. Started from the same rearrangement, the perfect supercell falls by 0.28 eV in PBEsol, so at the search's rough settings the crystal itself isn't stable.", "The study goes on without counting those runs of the defect, so none of the numbers below is settled. That leaves no calculated state at a charge of +3, though one there may be stable. It may lie far lower, so any formation energy below may be far too high, and any charge beyond those that were calculated is a guess. As the Fermi level rises through the gap, the defect's charge goes from +2 to +1, then 0, then −3. (+2/+1) lies 0.52 eV above the valence-band top and 2.61 eV below the conduction-band bottom. (+1/0) lies 1.65 eV above the valence-band top and 1.47 eV below the conduction-band bottom: its electron traps itself on and around one Cl (one with 1 Li neighbour). That comes from the closed shell's own orbital, counted from the band edge, which avoids the self-interaction that spreads such a carrier. This level moves with that edge, so HSE06's shift is no part of its depth. (0/−3) isn't settled: it comes out 2.25 eV above the valence-band top and 0.88 eV below the conduction-band bottom, but would move towards the trapped electron's level by as much as that one is too deep, divided by its change of charge. The crossing (+1/−3) doesn't depend on that, and lies 2.10 eV above the valence-band top.", "At a charge of −3, one Li atom nearby moves 5.0 Å, into the empty site, and then has 4 Cl at 2.26 to 2.57 Å, and two Cl have formed a bond of 1.98 Å. At a charge of +1, one Cl atom nearby moves 1.2 Å, and then has 1 Cl at 1.98 Å, while 3 other Cl atoms move 0.7 to 1.1 Å, and 6 atoms have between them formed 3 Cl–Cl bonds of 1.98 Å. At a charge of +2, with one unpaired electron and 70% of the atoms' spin on two Cl, one Cl atom nearby moves 2.2 Å, and then has 1 Cl at 2.05 Å, while one other Cl atom moves 1.9 Å, and 6 atoms have between them formed 3 Cl–Cl bonds of 1.98 to 2.05 Å. At a charge of 0 the defect has the trapped electron. 45% of its orbital is on one Cl, with 45% on another Cl nearby. The first Cl's bond to Li, of 2.84 Å, shortens by 0.44 Å. Another bond of 1.98 Å, between two Cl, lengthens by 0.39 Å. Farther out, one Li at 4.54 Å moves most, by 0.64 Å.", "Formation energy, not settled: 6.30 eV with the Fermi level in mid-gap (4.22 eV at the valence-band top and 3.75 eV at the conduction-band bottom), under the conditions of growth that favour the defect most, with a chemical potential, counted from the element at 0 K, of −3.47 eV for Nb, in equilibrium with Cl₂ gas at 1000 K and 1 bar and solid NbCl₅ from the Materials Project. Under the conditions that favour it least, it costs 0.89 eV more. These energies put the crystal 21 meV per atom above its competing phases of other formulas, which is within the functional's error, so it is taken as level with them, which narrows the chemical potentials' range or fixes them.", "At a charge of 0 the defect can capture a hole from the valence-band top, which frees 1.65 eV. Its luminescence isn't settled, since its levels aren't, so these numbers are only for information. The atoms then move, by 3.6 amu^½ Å in mass-weighted distance, and give 1.21 eV to phonons, so the emission peaks at 0.44 eV. Of that relaxation, 0.29 eV is the correction for the cell's size, mostly for the ions' polarisation beyond it. The motion and its forces are only those within the cell. By the forces that set off that motion, the phonons' mean energy is 29 meV, and so the Huang–Rhys factor is 42. That makes the band 0.44 eV wide at half its height in the cold, and 0.62 eV at 300 K. The two states' parabolas cross 0.04 eV up, which is the classical barrier to capture without light. Any error in HSE06's gap passes into these energies.", "At a charge of +3 at least one starting structure didn't settle, or rearranged the whole cell, and is left out. At a charge of −3 or above, the vacancy's holes can bond the anions around it in many ways. So further starting structures brought those anions together, or moved one towards the empty site. The most promising new structures, if any, were also relaxed in r²SCAN+rVV10, and count where it finds them clearly lower. A still lower one isn't ruled out.", "These further numbers aren't settled. A state at a charge of +3 isn't counted, since the whole cell rearranged. If it is counted, then by r²SCAN+rVV10's own states, at +3, +2, +1, 0, −1, −2, −3, −4 and −5, without the trapped one, (+3/+1) lies 0.87 eV above the valence-band top. A rearranged cell's energy may include the 0.28 eV that the perfect supercell gains too.", "At a charge of −3 it has in effect become Li on Nb's site beside a vacancy of Li. No barrier to that change was calculated, so a plain vacancy may persist, with other levels. Only the nearest neighbours are listed, so longer bonds may be left out."], "on_the_method": {"known_error": "This sort of defect wasn't checked systematically, but donors' levels deeper than 0.1 eV were 0.4 eV from measured ones on average, and anion vacancies' 0.6 eV; formation energies were 0.5 eV off for Schottky and Frenkel pairs, nearly all in halides, and a like calculation of neutral oxygen vacancies was 0.8 eV off."}}, "run_times": {"this_property": ["Our DFT code, r²SCAN single point, 2 runs (8 atoms): 3 s (4×4×4 k-mesh) and 5 s (6×6×6 k-mesh) on 4 vCPUs (Intel Xeon).", "Our DFT code, r²SCAN single point with band energies, 4 runs (8 atoms): from 4 s (4×4×4 k-mesh, bands at 26 k-points) to 5 s (4×4×4 k-mesh, bands at 30 k-points) on 4 vCPUs (Intel Xeon), summing to 18 s.", "Our DFT code, HSE06 single point with band energies (8 atoms, 4×4×4 k-mesh, bands at 3 k-points): 22 s on 16 vCPUs (AMD EPYC).", "Our DFT code, r²SCAN DFPT Γ-point phonons, permittivity and Born charges with their ground state (8 atoms, 98 k-points, further k-points of its own for the field's response): 18 s on 16 vCPUs (AMD EPYC).", "pydefect, finite-size charge corrections, 76 runs: 1 to 3 s each on 4 vCPUs, summing to 2.6 min.", "Its runs, timed or not, include those on the perfect crystal, and any on an element, but not those behind its hull of competing phases."]}}